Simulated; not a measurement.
{"formula": "La4AuIn3", "space_group": "P4/mmm", "property": "electric field gradients and quadrupole couplings", "method": {"name": "r²SCAN", "program": "dft", "known_error": "These runs use the DFT code's usual PAW data, as the ground state did."}, "notes": ["The gradients are for atoms at rest. Vzz is the tensor's principal value of largest size. A coupling is the size of eQVzz/h, for the isotope's tabulated quadrupole moment Q (Stone, IAEA, INDC(NDS)-0833, 2021). A site's number counts its element's sites in the structure's order.", "Spin–orbit coupling is left out, which can move the gradients at and beside Au and In. In our tests it moved some heavy elements' by next to nothing, and Bi's in Bi₂Se₃ by over half.", "The gradients are those of the magnetic state, whose order, uneven filling of the orbitals or slight distortion can give a site a gradient or an asymmetry that the structure's symmetry forbids. Where it makes a site's atoms differ, the largest is given. An NQR line leaves out the hyperfine field of that order, which would split it."], "caution": "Some of these results are doubtful; see the notes after them.", "structure": {"cell": {"a": 3.749, "c": 17}, "sites": [["La", "2g", 0, 0, 0.1111], ["La", "2g", 0, 0, 0.3702], ["Au", "1c", 0.5, 0.5, 0], ["In", "1d", 0.5, 0.5, 0.5], ["In", "2h", 0.5, 0.5, 0.2403]], "relaxed_in": "r²SCAN", "starting_structure": "a calculated one from the Alexandria database"}, "values": {"sites": {"La1": {"Vzz_1e21_V_per_m2": -1.45, "asymmetry": 0.0, "isotope": "139La", "quadrupole_coupling_size_MHz": 7.21, "highest_NQR_line_MHz": 1.55}, "La2": {"Vzz_1e21_V_per_m2": -4.95, "asymmetry": 0.0, "isotope": "139La", "quadrupole_coupling_size_MHz": 24.7, "highest_NQR_line_MHz": 5.29}, "Au": {"Vzz_1e21_V_per_m2": 5.09, "asymmetry": 0.0, "Vzz_axis": "along c", "isotope": "197Au", "quadrupole_coupling_size_MHz": 67.3, "highest_NQR_line_MHz": 33.7}, "In1": {"Vzz_1e21_V_per_m2": -9.88, "asymmetry": 0.0, "isotope": "115In", "quadrupole_coupling_size_MHz": 184, "highest_NQR_line_MHz": 30.7}, "In2": {"Vzz_1e21_V_per_m2": -9.92, "asymmetry": 0.0, "isotope": "115In", "quadrupole_coupling_size_MHz": 185, "highest_NQR_line_MHz": 30.9}}}, "ground_state": {"method": "r²SCAN", "program": "dft", "energy_above_hull_meV_per_atom": 37, "magnetic_order": "ferromagnetic", "kind_of_order_is_decided_in_this_method": false}, "notes_on_the_results": {"notes": ["At Au, a coarser mesh of k-points changes the gradient by 12%.", "By Löwdin's projections in the DFT code, Au's d orbitals hold 9.59 electrons, and dxy + dx²−y² − (dxz + dyz)/2 − dz² is −0.01, with z along the axis of Vzz. These counts move charge from anions to cations, so they compare only between sites with like neighbours, and to about 0.03 electron. A positive imbalance makes Vzz more positive, but uneven p orbitals, which aren't counted, often outweigh it.", "The gradient at Au is less sure than the known error says. Those of linear gold(I) were 11 to 38% too small, and those of square-planar gold(III) up to 1.9 mm/s off, most of all where the measured one is near zero.", "At La1, La2, In1 and In2, a coarser mesh of k-points may change the gradient by up to a quarter, or by 0.04 × 10²¹ V/m² where it is small.", "The remaining notes are on the crystal's structure and ground state.", "The magnetic order is undecided, since the lowest states are too close to rank with confidence. DFT often gives a metal weak moments that the real one lacks, so this one's may not be real.", "We don't give the band gap with spin–orbit coupling, which is in doubt."]}, "run_times": {"this_property": ["r²SCAN single point with electric field gradients (8 atoms, 1,734 k-points, spin-polarised): 3.0 min on 16 vCPUs (Intel Xeon).", "r²SCAN single point with electric field gradients on a coarser k-mesh as a check (8 atoms, 864 k-points, spin-polarised): 7.3 min on 4 vCPUs (Intel Xeon).", "r²SCAN single point (8 atoms, 507 k-points, spin-polarised): 39 s on 16 vCPUs (AMD EPYC).", "Together these used 89 vCPU-minutes."]}}